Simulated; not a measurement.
{"series": "Core levels after adsorption of CHF3 on monoclinic HfO₂(-111)", "what_changes": "how the surface is ended", "about": "These values are gathered from the members' own records, and the series may have further members that aren't given here. A pair of members is compared in the methods that have both. The methods disagree on it if two put it in opposite orders, each by more than any stated margin, and it's otherwise too close to tell if one is within that margin. Signs are counted likewise. A percentage is null where the mean size is within the margin. Agreement between methods doesn't show that they're right.", "quantities": [{"quantity": "F 1s binding energy from the clean face's vacuum level, in eV", "methods_and_checks": ["Plane-wave PAW DFT in VASP 6.6.1, as the difference of total energies with and without a core hole, corrected on a surface for the hole's periodic images. Each functional takes the same structure, which r²SCAN+rVV10 in our DFT code relaxed, mostly from a learned potential's proposal. Each element's binding energies are tied to one measured line, so the functionals' agreement on their size shows little, and it's their changes between members that test them. The runs have a frozen core, and on our test molecules r²SCAN's 2p shifts of Al, Si, P and S were on average 6 to 7% larger than all-electron PySCF's, by up to 0.6 eV, and some metals' were off by as large a share or more. A small shift whose initial- and final-state parts nearly cancel can be off by a larger one. A member with unlike atoms of an element gives the sort that its note names. Unless the quantity names an element, that atom can be of another element from one member to the next, as the one that binds comes first. Outside metals each face has its own zero, its vacuum level, so a change of binding energy between faces includes that of their potentials, and spectra wouldn't show it as it stands. Members can differ in their site and coverage, and their own records have the known errors."], "members": [{"member": "bare monoclinic HfO₂(-111)", "note": "1s of F in CHF3, bonded to C, and to Hf of the surface; its sort is unchecked against measurements", "r²SCAN": 693.83, "HSE06": 693.83, "PBEsol": 693.73}, {"member": "fluorinated monoclinic HfO₂(-111), with 18.3 F per nm²", "note": "1s of F in CHF3, bonded to C, and to Hf of the surface; its sort is unchecked against measurements", "r²SCAN": 694.18, "HSE06": 694.21, "PBEsol": 694.05}, {"member": "hydroxylated monoclinic HfO₂(-111), with 2.3 terminal OH and 2.3 bridging OH per nm²", "note": "1s of F in CHF3, bonded to C, and to Hf of the surface; its sort is unchecked against measurements", "r²SCAN": 693.37, "HSE06": 693.37, "PBEsol": 693.26}], "agreement": {"margin": 0.1, "all methods": {"on_each_member's_sign": {"agree": 3, "disagree": 0}, "on_each_pair's_order": {"agree": 3, "disagree": 0}}, "HSE06 against r²SCAN": {"on_each_member's_sign": {"agree": 3, "disagree": 0}, "on_each_pair's_order": {"agree": 3, "disagree": 0}, "mean_difference": 0.01, "mean_absolute_difference_as_percent_of_the_mean_size": 0.0, "mean_absolute_difference_in_changes_between_members_as_percent_of_their_mean_size": 3.7}, "PBEsol against r²SCAN": {"on_each_member's_sign": {"agree": 3, "disagree": 0}, "on_each_pair's_order": {"agree": 3, "disagree": 0}, "mean_difference": -0.113, "mean_absolute_difference_as_percent_of_the_mean_size": 0.0, "mean_absolute_difference_in_changes_between_members_as_percent_of_their_mean_size": 3.7}}}, {"quantity": "shift from free CHF3's F bonded to C, in eV", "methods_and_checks": ["Plane-wave PAW DFT in VASP 6.6.1, as the difference of total energies with and without a core hole, corrected on a surface for the hole's periodic images. Each functional takes the same structure, which r²SCAN+rVV10 in our DFT code relaxed, mostly from a learned potential's proposal. Each element's binding energies are tied to one measured line, so the functionals' agreement on their size shows little, and it's their changes between members that test them. The runs have a frozen core, and on our test molecules r²SCAN's 2p shifts of Al, Si, P and S were on average 6 to 7% larger than all-electron PySCF's, by up to 0.6 eV, and some metals' were off by as large a share or more. A small shift whose initial- and final-state parts nearly cancel can be off by a larger one. A member with unlike atoms of an element gives the sort that its note names. Unless the quantity names an element, that atom can be of another element from one member to the next, as the one that binds comes first. Outside metals each face has its own zero, its vacuum level, so a change of binding energy between faces includes that of their potentials, and spectra wouldn't show it as it stands. Members can differ in their site and coverage, and their own records have the known errors."], "members": [{"member": "bare monoclinic HfO₂(-111)", "note": "1s of F in CHF3, bonded to C, and to Hf of the surface; counted from free CHF3's F bonded to C; its sort is unchecked against measurements", "r²SCAN": -0.72, "HSE06": -0.74, "PBEsol": -0.82}, {"member": "fluorinated monoclinic HfO₂(-111), with 18.3 F per nm²", "note": "1s of F in CHF3, bonded to C, and to Hf of the surface; counted from free CHF3's F bonded to C; its sort is unchecked against measurements", "r²SCAN": -0.38, "HSE06": -0.36, "PBEsol": -0.51}, {"member": "hydroxylated monoclinic HfO₂(-111), with 2.3 terminal OH and 2.3 bridging OH per nm²", "note": "1s of F in CHF3, bonded to C, and to Hf of the surface; counted from free CHF3's F bonded to C; its sort is unchecked against measurements", "r²SCAN": -1.19, "HSE06": -1.2, "PBEsol": -1.29}], "agreement": {"margin": 0.1, "all methods": {"on_each_member's_sign": {"agree": 3, "disagree": 0}, "on_each_pair's_order": {"agree": 3, "disagree": 0}}, "HSE06 against r²SCAN": {"on_each_member's_sign": {"agree": 3, "disagree": 0}, "on_each_pair's_order": {"agree": 3, "disagree": 0}, "mean_difference": -0.00333, "mean_absolute_difference_as_percent_of_the_mean_size": 2.2, "mean_absolute_difference_in_changes_between_members_as_percent_of_their_mean_size": 4.9}, "PBEsol against r²SCAN": {"on_each_member's_sign": {"agree": 3, "disagree": 0}, "on_each_pair's_order": {"agree": 3, "disagree": 0}, "mean_difference": -0.11, "mean_absolute_difference_as_percent_of_the_mean_size": 14.4, "mean_absolute_difference_in_changes_between_members_as_percent_of_their_mean_size": 3.7}}}, {"quantity": "C 1s binding energy from the clean face's vacuum level, in eV", "methods_and_checks": ["Plane-wave PAW DFT in VASP 6.6.1, as the difference of total energies with and without a core hole, corrected on a surface for the hole's periodic images. Each functional takes the same structure, which r²SCAN+rVV10 in our DFT code relaxed, mostly from a learned potential's proposal. Each element's binding energies are tied to one measured line, so the functionals' agreement on their size shows little, and it's their changes between members that test them. The runs have a frozen core, and on our test molecules r²SCAN's 2p shifts of Al, Si, P and S were on average 6 to 7% larger than all-electron PySCF's, by up to 0.6 eV, and some metals' were off by as large a share or more. A small shift whose initial- and final-state parts nearly cancel can be off by a larger one. A member with unlike atoms of an element gives the sort that its note names. Unless the quantity names an element, that atom can be of another element from one member to the next, as the one that binds comes first. Outside metals each face has its own zero, its vacuum level, so a change of binding energy between faces includes that of their potentials, and spectra wouldn't show it as it stands. Members can differ in their site and coverage, and their own records have the known errors."], "members": [{"member": "bare monoclinic HfO₂(-111)", "note": "1s of C in CHF3, bonded to H and 3 F; its own record has a doubt; its sort is unchecked against measurements. Its energy was slow to settle, probably as electrons drifted into a level that the hole pulls down, so every functional's value may include some or all of that transfer.", "HSE06": 298.18, "PBEsol": 297.65}, {"member": "fluorinated monoclinic HfO₂(-111), with 18.3 F per nm²", "note": "1s of C in CHF3, bonded to H and 3 F; its sort is unchecked against measurements", "r²SCAN": 298.79, "HSE06": 299.01, "PBEsol": 298.47}, {"member": "hydroxylated monoclinic HfO₂(-111), with 2.3 terminal OH and 2.3 bridging OH per nm²", "note": "1s of C in CHF3, bonded to H and 3 F; its own record has a doubt; its sort is unchecked against measurements. Its energy was slow to settle, probably as electrons drifted into a level that the hole pulls down, so every functional's value may include some or all of that transfer.", "r²SCAN": 297.68, "HSE06": 297.9, "PBEsol": 297.37}]}, {"quantity": "shift from free CHF3's C bonded to H and 3 F, in eV", "methods_and_checks": ["Plane-wave PAW DFT in VASP 6.6.1, as the difference of total energies with and without a core hole, corrected on a surface for the hole's periodic images. Each functional takes the same structure, which r²SCAN+rVV10 in our DFT code relaxed, mostly from a learned potential's proposal. Each element's binding energies are tied to one measured line, so the functionals' agreement on their size shows little, and it's their changes between members that test them. The runs have a frozen core, and on our test molecules r²SCAN's 2p shifts of Al, Si, P and S were on average 6 to 7% larger than all-electron PySCF's, by up to 0.6 eV, and some metals' were off by as large a share or more. A small shift whose initial- and final-state parts nearly cancel can be off by a larger one. A member with unlike atoms of an element gives the sort that its note names. Unless the quantity names an element, that atom can be of another element from one member to the next, as the one that binds comes first. Outside metals each face has its own zero, its vacuum level, so a change of binding energy between faces includes that of their potentials, and spectra wouldn't show it as it stands. Members can differ in their site and coverage, and their own records have the known errors."], "members": [{"member": "bare monoclinic HfO₂(-111)", "note": "1s of C in CHF3, bonded to H and 3 F; counted from free CHF3's C bonded to H and 3 F; its own record has a doubt; its sort is unchecked against measurements. Its energy was slow to settle, probably as electrons drifted into a level that the hole pulls down, so every functional's value may include some or all of that transfer.", "HSE06": -1.07, "PBEsol": -1.2}, {"member": "fluorinated monoclinic HfO₂(-111), with 18.3 F per nm²", "note": "1s of C in CHF3, bonded to H and 3 F; counted from free CHF3's C bonded to H and 3 F; its sort is unchecked against measurements", "r²SCAN": -0.29, "HSE06": -0.24, "PBEsol": -0.39}, {"member": "hydroxylated monoclinic HfO₂(-111), with 2.3 terminal OH and 2.3 bridging OH per nm²", "note": "1s of C in CHF3, bonded to H and 3 F; counted from free CHF3's C bonded to H and 3 F; its own record has a doubt; its sort is unchecked against measurements. Its energy was slow to settle, probably as electrons drifted into a level that the hole pulls down, so every functional's value may include some or all of that transfer.", "r²SCAN": -1.4, "HSE06": -1.35, "PBEsol": -1.49}]}, {"quantity": "shift from the substrate's own line, of a surface atom that the species has changed, in eV", "methods_and_checks": ["Plane-wave PAW DFT in VASP 6.6.1, as the difference of total energies with and without a core hole, corrected on a surface for the hole's periodic images. Each functional takes the same structure, which r²SCAN+rVV10 in our DFT code relaxed, mostly from a learned potential's proposal. Each element's binding energies are tied to one measured line, so the functionals' agreement on their size shows little, and it's their changes between members that test them. The runs have a frozen core, and on our test molecules r²SCAN's 2p shifts of Al, Si, P and S were on average 6 to 7% larger than all-electron PySCF's, by up to 0.6 eV, and some metals' were off by as large a share or more. A small shift whose initial- and final-state parts nearly cancel can be off by a larger one. A member with unlike atoms of an element gives the sort that its note names. Unless the quantity names an element, that atom can be of another element from one member to the next, as the one that binds comes first. Outside metals each face has its own zero, its vacuum level, so a change of binding energy between faces includes that of their potentials, and spectra wouldn't show it as it stands. Members can differ in their site and coverage, and their own records have the known errors."], "members": [{"member": "bare monoclinic HfO₂(-111)", "note": "4f7/2 of surface Hf bonded to 6 O, and to F of the species; its sort is unchecked against measurements", "r²SCAN": 0.3, "HSE06": 0.33, "PBEsol": 0.29}, {"member": "fluorinated monoclinic HfO₂(-111), with 18.3 F per nm²", "note": "4f7/2 of surface Hf bonded to 3 O and 4 F, and to F of the species; its sort is unchecked against measurements", "r²SCAN": 1.11, "HSE06": 1.16, "PBEsol": 1.06}, {"member": "hydroxylated monoclinic HfO₂(-111), with 2.3 terminal OH and 2.3 bridging OH per nm²", "note": "4f7/2 of surface Hf bonded to 6 O, and to F of the species; its sort is unchecked against measurements", "r²SCAN": 0.24, "HSE06": 0.27, "PBEsol": 0.24}], "agreement": {"margin": 0.1, "all methods": {"on_each_member's_sign": {"agree": 3, "disagree": 0}, "on_each_pair's_order": {"agree": 2, "disagree": 0, "too_close_to_tell": 1}}, "HSE06 against r²SCAN": {"on_each_member's_sign": {"agree": 3, "disagree": 0}, "on_each_pair's_order": {"agree": 2, "disagree": 0, "too_close_to_tell": 1}, "mean_difference": 0.0367, "mean_absolute_difference_as_percent_of_the_mean_size": 6.7, "mean_absolute_difference_in_changes_between_members_as_percent_of_their_mean_size": 2.3}, "PBEsol against r²SCAN": {"on_each_member's_sign": {"agree": 3, "disagree": 0}, "on_each_pair's_order": {"agree": 2, "disagree": 0, "too_close_to_tell": 1}, "mean_difference": -0.02, "mean_absolute_difference_as_percent_of_the_mean_size": 3.6, "mean_absolute_difference_in_changes_between_members_as_percent_of_their_mean_size": 5.7}}}]}